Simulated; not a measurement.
{"formula": "Dy3Cu4Sn4", "space_group": "Immm", "property": "Bader charges", "method": {"name": "r²SCAN, with Bader's analysis of the density", "program": "our DFT code", "known_error": "In our tests on ten compounds of lanthanides with 4f in the core, our DFT code's charge on the lanthanide was 0.03 to 0.08 e higher than VASP's, and no other element's differed by more."}, "notes": ["Sites are numbered by element in the order of the structure's list, and are given only where an element's atoms differ by 0.05 e or more.", "A Bader charge is not an oxidation state: in a salt it's usually smaller, and in an alloy it also counts how the atoms share the space.", "Our own script averages the atoms' charges, and gives any maximum of the density on a bond between two like atoms of a non-metal or metalloid to those atoms.", "Electrons between the atoms, as in an electride, count as an atom's unless the density has a maximum there.", "The values leave out spin–orbit coupling.", "The remaining notes are on the crystal's structure and ground state.", "Dy is calculated as trivalent, with its 4f electrons held in the core, so their moment and levels are left out. Its PAW file is pslibrary's, regenerated with an added f projector that was set by agreement with VASP.", "The ground state's values with spin–orbit coupling are our DFT code's without it, plus the changes that VASP finds in r²SCAN, since our DFT code can't add it with our PAW files that hold 4f electrons in the core."], "structure": {"cell": {"a": 4.441, "b": 6.912, "c": 14.623}, "sites": [["Dy", "2a", 0, 0, 0], ["Dy", "4j", 0.5, 0, 0.3682], ["Cu", "8l", 0, 0.3132, 0.3295], ["Sn", "4h", 0, 0.2026, 0.5], ["Sn", "4i", 0, 0, 0.2164]], "relaxed_in": "r²SCAN", "starting_structure": "a calculated one from the Materials Project"}, "values": {"mean_charges_e": {"Dy": 1.52, "Cu": -0.36, "Sn": -0.78}, "charges_of_unlike_sites_e": {"Dy1": 1.48, "Dy2": 1.54, "Sn1": -1.02, "Sn2": -0.54}, "mean_basin_volumes_Å3": {"Dy": 17.7, "Cu": 16.2, "Sn": 26.6}}, "ground_state": {"method": "r²SCAN", "program": "our DFT code", "energy_above_hull_meV_per_atom": 0, "magnetic_order_without_4f_moments": "none"}, "run_times": {"this_property": ["Our DFT code, r²SCAN single point with Bader charges (11 atoms, 432 k-points): 54 s on 4 vCPUs (AMD EPYC)."]}}